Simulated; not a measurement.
{"formula": "Y2MoMnSi2C", "space_group": "Cm", "property": "Bader charges", "method": {"name": "r²SCAN, with Bader's analysis of the density", "program": "our DFT code", "known_error": "In our tests on over 100 crystals, our DFT code's and VASP's mean charges of an element differed by 0.01 e in the median, and by about 0.3 e at most, in perchlorates, where our DFT code's match a calculation with all the electrons."}, "notes": ["A Bader charge is not an oxidation state: in a salt it's usually smaller, and in an alloy it also counts how the atoms share the space.", "Our own script averages the atoms' charges, and gives any maximum of the density on a bond between two like atoms of a non-metal or metalloid to those atoms.", "Electrons between the atoms, as in an electride, count as an atom's unless the density has a maximum there.", "The remaining notes are on the crystal's structure and ground state.", "r²SCAN can give a metal moments that are too large, or that the real one lacks, and can choose the wrong order."], "structure": {"cell": {"a": 10.863, "b": 3.835, "c": 7.048, "beta": 126.08}, "sites": [["Y", "2a", 0, 0, 0], ["Y", "2a", 0.1411, 0, 0.5886], ["Mo", "2a", 0.3667, 0, 0.2129], ["Mn", "2a", 0.7744, 0, 0.3753], ["Si", "2a", 0.4267, 0, 0.6158], ["Si", "2a", 0.7046, 0, 0.9641], ["C", "2a", 0.5741, 0, 0.2955]], "relaxed_in": "r²SCAN", "starting_structure": "a calculated one from the Open Quantum Materials Database"}, "values": {"mean_charges_e": {"Y": 1.71, "Mo": 0.26, "Mn": 0.31, "Si": -1.14, "C": -1.72}, "mean_basin_volumes_Å3": {"Y": 14.9, "Mo": 17.4, "Mn": 13.1, "Si": 21.8, "C": 14.6}}, "ground_state": {"method": "r²SCAN", "program": "our DFT code", "energy_above_hull_meV_per_atom": 21, "magnetic_order": "antiferromagnetic"}, "run_times": {"this_property": ["Our DFT code, r²SCAN single point with Bader charges (14 atoms, 450 k-points, spin-polarised): 82 s on 16 vCPUs (AMD EPYC)."]}}